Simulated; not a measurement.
{"formula": "Na5Al3F14", "space_group": "P4/mnc", "property": "spin–orbit splittings at the band edges", "method": {"name": "r²SCAN with spin–orbit coupling", "program": "dft", "known_error": "In our tests on 11 semiconductors with no atom heavier than tellurium, r²SCAN's split-off energies were typically 5% under the measured ones (in Carrier and Wei, arXiv:cond-mat/0403409), while its gaps are usually too narrow, and its spin splittings have had only one test against measurement (Sakano et al., arXiv:1205.3005)."}, "notes": ["The bands, and so the gap, were made self-consistent with spin–orbit coupling, with no atom moved.", "The crystal has an inversion, which with time reversal keeps every level twofold, so no band's spins are split.", "The remaining notes are on the crystal's structure and ground state.", "The gap of a halide in r²SCAN is typically 25 to 35% too narrow, by our tests."], "structure": {"cell": {"a": 6.952, "c": 10.375}, "sites": [["Na", "2a", 0, 0, 0], ["Na", "8g", 0.2199, 0.7199, 0.25], ["Al", "2b", 0, 0, 0.5], ["Al", "4c", 0, 0.5, 0], ["F", "4e", 0, 0, 0.3272], ["F", "8h", 0.2522, 0.5735, 0], ["F", "16i", 0.0413, 0.3197, 0.1207]], "relaxed_in": "r²SCAN", "starting_structure": "a measured one from the Crystallography Open Database"}, "values": {"r²SCAN_gap_without_the_coupling_eV": 7.8, "r²SCAN_gap_with_the_coupling_eV": 7.8, "valence_top_at": "M", "conduction_bottom_at": "Γ", "valence_spin_splitting_meV": 0, "valence_spin_splitting_coefficient_α_eV_Å": 0, "conduction_spin_splitting_meV": 0, "conduction_spin_splitting_coefficient_α_eV_Å": 0}, "ground_state": {"method": "r²SCAN", "program": "dft", "energy_above_hull_meV_per_atom": 0, "magnetic_order": "none"}, "notes_on_the_results": {"notes": ["Without the coupling, neither edge is a threefold level that lies clear of the other bands, so no split-off energy is given."]}, "run_times": {"this_property": ["r²SCAN+SOC single point with band energies (44 atoms, 36 k-points, with a search for the band edges over many further k-points): 26 s on 16 vCPUs (AMD EPYC)."]}}